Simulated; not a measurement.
{"formula": "Cs2HgCoCl6", "space_group": "Fm-3m", "property": "magnetic ground state among collinear orders", "method": {"name": "r²SCAN+U+rVV10 (U = 2.3 eV on Co)", "program": "dft", "known_error": "On oxides and halides with a U in our tests, it told rightly whether a magnet has a net moment or is an antiferromagnet in 158 of 184, missed measured ordered moments by 0.3 μB on average, and gave an order to 10 of 11 that really have none. Its competing phases and elements may have used any of our builds. Put on one zero, their energies agreed within 0.13 meV per atom in nine of ten, but about one magnetic run in fifty ended in another state."}, "notes": ["The moments are spins alone, and a site's is that within a sphere whose radius is about 0.4 of its atom's shortest bond.", "The values with spin–orbit coupling rest on a further run, with no atom moved and the spins started along c. All the others leave it out.", "In our tests on five chlorides and bromides, the gap in r²SCAN with a U was up to 1.5 eV too narrow."], "caution": "Some of these results are doubtful; see the notes after them.", "values": {"magnetic_order": "antiferromagnetic", "kind_of_order_is_decided_in_this_method": false, "net_moment_μB_per_formula_unit": 0.0, "site_moments_μB": {"Co": [2.65, -2.65]}, "with_spin_orbit": {"sizes_of_spin_moments_μB": {"Co": 2.65}}, "without_it_on_the_same_k_points": {"sizes_of_spin_moments_μB": {"Co": 2.65}}, "list_of_orders": [{"order": "the ground state's order (spins opposed in 2/3 of the Co–Co pairs at 7.24 Å)", "energy_meV_per_magnetic_atom": -22}, {"order": "spins opposed in half of the Co–Co pairs at 7.24 Å", "energy_meV_per_magnetic_atom": -13.0}, {"order": "parallel spins", "energy_meV_per_magnetic_atom": 0}, {"order": "no moments", "energy_meV_per_magnetic_atom": 2048}]}, "structure": {"cell": {"a": 10.234}, "sites": [["Cs", "8c", 0.25, 0.25, 0.25], ["Hg", "4a", 0, 0, 0], ["Co", "4b", 0.5, 0.5, 0.5], ["Cl", "24e", 0.2601, 0, 0]], "relaxed_in": "r²SCAN+U+rVV10 (U = 2.3 eV on Co)", "starting_structure": "a calculated one from the Open Quantum Materials Database"}, "ground_state": {"method": "r²SCAN+U+rVV10", "program": "dft", "energy_above_hull_meV_per_atom": 19}, "notes_on_the_results": {"notes": ["By their coarse meshes of k-points, the list's energies can be several meV off.", "The magnetic order is undecided, since the states that were compared may fill their orbitals differently. The values are for the one that ends lowest. Spins are opposed in all of the Co–Co pairs at 7.22 Å and in half at 7.24 Å. The spins form alternating (001) layers, 5.1 Å apart. In the usual cubic axes of the undistorted crystal, they are (100) layers. With its spins parallel, the net moment is 3.00 μB per formula unit, which counts the spin outside the spheres too.", "This is the lowest state found from four collinear starts. The list's distances and energies, per Co, are from rougher runs with fewer k-points, on the structure relaxed from parallel spins. With the two compared states relaxed and with the full k-points, this state lies 23 meV per Co below parallel spins. In the list, the state at +2048 is a metal.", "This order drops a symmetry axis through the Co ions, whose partly filled d level can then take a filling of its orbitals that parallel spins may have missed. So its difference from parallel spins may not be a coupling of the spins, and the order is in doubt.", "The electrons with a U may settle in several states, and this is the lowest that a search found in this cell. The orbitals with a U have less symmetry than the starting structure, and the atoms were free to follow. A run that starts from free atoms' orbitals, with high parallel spins, ends instead in a metal. That lies 117 meV per atom above the lowest state that a search of the orbitals finds, with both on a starting guess that a learned potential had relaxed and DFT hadn't."]}}